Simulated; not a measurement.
{"formula": "PtAlTaO6", "space_group": "P4_2nm", "property": "band gap under pressure", "method": {"name": "r²SCAN, from cells of slightly less and more volume with the shape and atoms relaxed, at 0 K", "program": "dft", "known_error": "In our tests of r²SCAN on nine mostly stiff crystals without moments, the gap's dE/d ln V was on average 1.0 eV from the measured one and its dE/dP 7 meV per GPa, though a soft crystal's error per GPa can be many times that."}, "notes": ["The slopes leave out spin–orbit coupling, which can change them.", "The remaining notes are on the crystal's structure and ground state.", "In our tests on compounds of Rh, Ir, Pd, Pt or Au with oxygen or a halogen, the gap in r²SCAN was typically 30 to 50% narrower than HSE06's, which may itself be too wide."], "structure": {"cell": {"a": 4.58, "c": 9.005}, "sites": [["Pt", "2a", 0, 0, 0], ["Al", "2a", 0, 0, 0.334], ["Ta", "2a", 0, 0, 0.6698], ["O", "4c", 0.1902, 0.1902, 0.4968], ["O", "4c", 0.1906, 0.1906, 0.1745], ["O", "4c", 0.2064, 0.2064, 0.8287]], "relaxed_in": "r²SCAN", "starting_structure": "a calculated one from the Alexandria database"}, "values": {"gap_slope_with_pressure_meV_per_GPa": 12.7, "gap_slope_with_log_volume_eV": -3.13, "least_direct_gap_slope_with_log_volume_eV": -2.84, "hydrostatic_bulk_modulus_GPa": 247}, "ground_state": {"method": "r²SCAN", "program": "dft", "energy_above_hull_meV_per_atom": 28, "band_gap_eV": 1.48, "band_gap_with_spin_orbit_eV": 1.54, "magnetic_order": "none"}, "notes_on_the_results": {"notes": ["With 2% less and more volume (steps of 0.02 in ln V), and the shape and atoms relaxed, the pressure changes by +5.18 and −4.71 GPa, which is a bulk modulus of 247 GPa. Each 1% of volume changes a by 0.37% and c by 0.27%.", "The r²SCAN gap changes by +63 meV when squeezed and by −62 meV when stretched, so dE/d ln V is −3.13 eV and dE/dP is 12.7 meV per GPa.", "The least direct gap changes by +57 meV when squeezed and by −57 meV when stretched, so its dE/d ln V is −2.84 eV and its dE/dP is 11.5 meV per GPa."]}, "run_times": {"this_property": ["r²SCAN relaxation in a fixed cell, 5 runs (18 atoms, 192 k-points): from 7 s (3 steps) to 20 s (6 steps) on 16 vCPUs (AMD EPYC), summing to 71 s.", "r²SCAN single point with band energies, 3 runs (18 atoms, 75 k-points, bands at 31 k-points): 16 s each on 4 vCPUs (AMD EPYC), summing to 48 s.", "Together these used 22 vCPU-minutes."]}}